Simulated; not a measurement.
{"formula": "C11H14BCoF4", "space_group": "Cc", "property": "refractive index and optical absorption", "method": {"name": "r²SCAN+rVV10 by independent particles, moved to HSE06's gap, without excitons, local fields, phonons or spin–orbit coupling", "program": "dft"}, "notes": ["The onsets rest on HSE06's gap, which is too narrow in such crystals, and leave out excitons, which lower a real edge and so take back much of that error, or reverse it. In our two tests, that gap lay 0.3 and 0.4 eV above the measured edge of absorption.", "The remaining notes are on the crystal's structure and ground state.", "In a crystal of molecules, the gap in r²SCAN+rVV10 was typically 35 to 45% narrower than by G₀W₀ in our tests."], "caution": "Some of these results are doubtful; see the notes after them.", "structure": {"cell": {"a": 11.071, "b": 10.397, "c": 9.421, "beta": 91.45}, "sites": [["Co", "4a", -0.0003, 0.2491, 0.0054], ["B", "4a", 0.0513, 0.3208, 0.5092], ["C", "4a", 0.1286, 0.11, 0.017], ["C", "4a", 0.1343, 0.1885, 0.1402], ["C", "4a", 0.1468, 0.1918, 0.8967], ["C", "4a", 0.1559, 0.3182, 0.0961], ["C", "4a", 0.165, 0.3194, 0.9463], ["C", "4a", 0.3649, 0.3622, 0.4039], ["C", "4a", 0.3741, 0.2283, 0.6627], ["C", "4a", 0.3738, 0.237, 0.3471], ["C", "4a", 0.377, 0.1213, 0.4275], ["C", "4a", 0.3849, 0.1174, 0.5781], ["C", "4a", 0.3965, 0.4738, 0.3112], ["H", "4a", 0.1107, 0.0079, 0.0138], ["H", "4a", 0.1202, 0.1587, 0.2484], ["H", "4a", 0.1432, 0.1632, 0.7864], ["H", "4a", 0.1567, 0.4011, 0.1646], ["H", "4a", 0.1729, 0.4039, 0.881], ["H", "4a", 0.3001, 0.3843, 0.4839], ["H", "4a", 0.3009, 0.2954, 0.646], ["H", "4a", 0.3154, 0.4928, 0.7533], ["H", "4a", 0.4018, 0.2271, 0.2379], ["H", "4a", 0.4078, 0.221, 0.7713], ["H", "4a", 0.3996, 0.0334, 0.3721], ["H", "4a", 0.4221, 0.0293, 0.6231], ["H", "4a", 0.4304, 0.4447, 0.8735], ["H", "4a", 0.4627, 0.448, 0.2321], ["F", "4a", 0.0807, 0.3914, 0.3883], ["F", "4a", 0.0982, 0.1958, 0.4998], ["F", "4a", 0.1009, 0.3813, 0.6308], ["F", "4a", 0.4253, 0.1852, 0.0185]], "relaxed_in": "r²SCAN+rVV10", "starting_structure": "a measured one from the Crystallography Open Database"}, "values": {"refractive_index_at_long_wavelengths": 1.71, "electronic_permittivity": 2.94, "refractive_index_at_589_nm": 1.75, "refractive_index_at_589_nm_by_polarisation": {"along b": 1.69, "at 7° from c": 1.7, "nearly perpendicular to the bc plane": 1.86}, "birefringence_at_long_wavelengths": 0.135, "birefringence_at_589_nm": 0.173, "abbe_number": 26, "onset_of_direct_absorption_at_1_per_μm_eV": 4.15, "onset_above_band_gap_eV": 0.09, "onset_of_direct_absorption_at_10_per_μm_eV": 4.4, "direct_absorption_at_589_nm_per_μm": 0, "efficiency_of_an_ideal_solar_cell_0.5_μm_thick_by_direct_absorption_percent": 0.0}, "ground_state": {"method": "r²SCAN+rVV10", "program": "dft", "energy_above_hull_meV_per_atom": 112, "magnetic_order": "none"}, "notes_on_the_results": {"notes": ["The shift to HSE06's gap, of 1.36 eV, is probably set by d or f levels. It would then be false for the other transitions, and this spectrum far from the real one.", "Every transition is moved up by 1.36 eV, which makes the least direct gap 4.15 eV, as in HSE06. The band gap in HSE06 is 4.07 eV, and without phonons nothing is absorbed between the two.", "The transition across r²SCAN+rVV10's least direct gap, at Γ, is weak: its Kane energy 2|p|²/m is 0.03 eV, as a mean over polarisations. The first transition at that point whose mean Kane energy is 1 eV or more lies 1.17 eV higher.", "Some polarisation reaches 1 per μm at 4.15 eV, and at 4.43 eV all of them do, a spread of 0.28 eV. The first polarisation lies at 33° from a and the last along b, 90° apart.", "Up to 11 eV, the mean ε₂, smoothed by 0.1 eV, has 5 peaks, of which the lowest in energy and the most prominent are 1.2 at 4.6 eV, 3.0 at 5.6 eV, 2.3 at 7.5 eV and 2.6 at 9.3 eV.", "If this gap lies between the filled and the empty d levels of Co, HSE06 may overstate it, since in pyrite it sets such levels over 1 eV farther apart than GW does (Zhang and Jiang, 2021, Front. Chem. 9, 747972). The onsets would then be too high, and the index too low.", "The remaining notes are on the crystal's structure and ground state.", "Its volume ends 8% smaller than in the measured structure from which it began. The calculation leaves out thermal and zero-point expansion."], "on_the_method": {"known_error": "In our test on pyrite, in which so large a shift was set by d levels, this method put the edge of absorption over 1 eV too high."}}, "run_times": {"this_property": ["HSE06 single point with band energies (62 atoms, 18 k-points, bands at 5 k-points): 48 s on 16 vCPUs (AMD EPYC).", "r²SCAN+rVV10 single point with independent-particle optics (62 atoms, 32 k-points, 255 bands, k·p interpolation between the k-points): 54 s on 16 vCPUs (AMD EPYC).", "r²SCAN+rVV10 single point with independent-particle optics (62 atoms, 32 k-points, 1 k-point for the optics, 94 empty bands): 35 s on 16 vCPUs (AMD EPYC).", "Together these used 37 vCPU-minutes."]}}